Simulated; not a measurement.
{"formula": "Zr2NiIn5", "space_group": "P4_2/mnm", "property": "relaxed structure and formation energy", "method": {"name": "r²SCAN", "program": "dft", "known_error": "On alloys and other crystals with few anions or none in our tests, it missed measured formation enthalpies by 0.05 eV per atom and volumes by 1.5% on average. Its competing phases and elements may have used one too. Put on one zero, their energies agreed within 0.13 meV per atom in nine of ten, but about one magnetic run in fifty ended in another state."}, "notes": ["A learned potential took the relaxation's first steps, and DFT finished it. No distortion of lower symmetry was looked for, except any that an order of spins or orbitals brings, so the crystal may be unstable against one.", "The hull is built from a list of measured and predicted phases of these elements, in the same method. Most of those were relaxed by a learned potential and then loosely by DFT, which in a few left the potential's cell as it was.", "In our tests the cohesive energies of 22 transition metals missed by 0.4 eV per atom on average, and a compound carries its elements' errors in proportion.", "The states at the Fermi level are averaged over about 0.1 eV.", "A label such as Zr1 counts that element's sites, in the structure's order.", "The formation energy is relative to ω-Zr (lower in r²SCAN than its usual form), ferromagnetic fcc Ni and tetragonal In.", "Our list of phases has no other structure of this formula, so none was compared."], "structure": {"cell": {"a": 10.087, "c": 6.737}, "sites": [["Zr", "4f", 0.1982, 0.1982, 0], ["Zr", "4g", 0.3377, 0.6623, 0], ["Ni", "4f", 0.3859, 0.3859, 0], ["In", "4e", 0, 0, 0.2031], ["In", "16k", 0.0586, 0.7012, 0.2217]], "relaxed_in": "r²SCAN", "before_relaxation": {"source": "a calculated one from the Materials Project", "space_group": "P4_2/mnm", "cell": {"a": 10.082, "c": 6.752}, "sites": [["Zr", "4f", 0.1988, 0.1988, 0], ["Zr", "4g", 0.338, 0.662, 0], ["Ni", "4f", 0.3864, 0.3864, 0], ["In", "4e", 0, 0, 0.2028], ["In", "16k", 0.0585, 0.7011, 0.2217]]}}, "values": {"formation_energy_eV_per_atom": -0.398, "energy_above_hull_meV_per_atom": 0, "cohesive_energy_eV_per_atom": 3.9, "band_gap_eV": 0.0, "states_at_fermi_level_per_eV_per_atom": 0.36, "unenhanced_sommerfeld_coefficient_mJ_per_K2_per_mol_of_atoms": 0.84, "density_g_per_cm3": 7.9, "volume_Å3_per_atom": 21.42, "magnetic_order": "none", "dimensions_of_bonding": 3, "is_polar": false, "nearest_neighbours_Å": {"Ni–In": 2.58, "Zr–Ni": 2.68}, "neighbours": {"Zr1": "1 Ni at 2.68 Å, 10 In (4 at 3.09, 2 at 3.14 and 4 at 3.16 Å) and 2 Zr at 3.41 Å", "Zr2": "2 Ni at 2.83 Å, 10 In (2 at 3.06, 4 at 3.21 and 4 at 3.22 Å) and 2 Zr at 3.41 Å", "Ni": "6 In (2 at 2.58 and 4 at 2.70 Å) and 3 Zr (1 at 2.68 and 2 at 2.83 Å)", "In1": "2 Ni at 2.58 Å, 5 In (1 at 2.74 and 4 at 3.07 Å) and 4 Zr (2 at 3.06 and 2 at 3.14 Å)", "In2": "1 Ni at 2.70 Å, 5 In at 2.99 to 3.43 Å and 4 Zr at 3.09 to 3.22 Å"}, "shortest_distances_of_other_pairs_Å": {"Ni–Ni": 3.26}, "lowest_mixture_of_other_formulas": [{"formula": "ZrIn3", "space_group": "I4/mmm", "share_of_atoms": 0.562, "formation_energy_eV_per_atom": -0.335, "structure_is_from": "the Materials Project"}, {"formula": "ZrNiIn", "space_group": "Pmma", "share_of_atoms": 0.281, "formation_energy_eV_per_atom": -0.497, "structure_is_from": "Alexandria"}, {"formula": "ZrNi2In7", "space_group": "I4/mmm", "share_of_atoms": 0.156, "formation_energy_eV_per_atom": -0.263, "structure_is_from": "our own calculations"}], "energy_above_that_mixture_meV_per_atom": -28}, "notes_on_the_results": {"notes": ["The relaxed crystal is itself among the listed phases, one from the Materials Project, and the Materials Project or the COD lists a sample in its space group.", "No lower state came from starting with parallel or opposed spins."]}, "run_times": {"relaxation_and_ground_state": ["The learned potential PET-OMat, first guess at the structure, which DFT may not use (32 atoms): 9 s on 4 vCPUs (AMD EPYC).", "r²SCAN single point, 2 runs (32 atoms): 47 s (54 k-points, light settings) and 63 s (16 k-points, spin-polarised) on 4 vCPUs (AMD EPYC).", "r²SCAN single point, 10 runs: from 22 s (32 atoms, 54 k-points, spin-polarised, light settings) to 74 s (64 atoms, 3×3×3 k-mesh, spin-polarised, light settings) on 16 vCPUs (AMD EPYC), summing to 6.1 min.", "r²SCAN relaxation (32 atoms, 54 k-points, 5 steps): 28 s on 16 vCPUs (AMD EPYC).", "r²SCAN single point with band energies (32 atoms, 72 k-points, bands at 60 k-points): 45 s on 16 vCPUs (AMD EPYC).", "Together these used 2.1 vCPU-hours."]}}